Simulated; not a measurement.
{"formula": "Cs2HgSe2", "space_group": "Pbam", "property": "lattice thermal conductivity", "of": {"temperature_K": 600}, "method": {"name": "the phonons' Boltzmann equation with three-phonon, four-phonon and isotope scattering, and wave-like tunnelling between branches, on forces from r²SCAN+rVV10", "program": "The DFT code, phono3py 4.13 and FourPhonon 1.3, with our own scripts for the force constants", "known_error": "In our tests near 300 K, some in PBEsol, crystals that were too anharmonic for this method or had imaginary modes came out at 0.3 to 4 times the measured value."}, "notes": ["Wavevectors q are in the reciprocal axes of the conventional cell.", "The values leave out spin–orbit coupling.", "The remaining notes are on the crystal's structure and ground state.", "The gap in r²SCAN+rVV10 is typically 20 to 30% too narrow, by our tests."], "caution": "Some of these results are doubtful; see the notes after them.", "values": {"conductivity_W_per_m_K": null}, "structure": {"cell": {"a": 8.221, "b": 10.265, "c": 4.734}, "sites": [["Cs", "4g", 0.1057, 0.3314, 0], ["Hg", "2b", 0, 0, 0.5], ["Se", "4h", 0.2282, 0.5933, 0.5]], "relaxed_in": "r²SCAN+rVV10", "starting_structure": "a measured one from the Crystallography Open Database"}, "ground_state": {"method": "r²SCAN+rVV10", "program": "dft", "energy_above_hull_meV_per_atom": 0, "magnetic_order": "none"}, "notes_on_the_results": {"notes": ["The conductivity isn't settled, since in displacements as large as thermal motion's at 600 K the cubic forces are 38.8% of the harmonic ones, and we trust force constants of the lattice at rest only up to 30%. The fitted force constants give no imaginary phonon.", "Its phonons' widths are on average 11.3% of their frequencies, where we trust this perturbation theory only up to 8%. Without four-phonon scattering, whose calculated rates are unsure once they are so high, the mean width would be 7.3%. The solution itself came to 0.29 W/(m K), as a mean over directions. That and the figures below may be far off, and count as no values. In our tests, crystals that were too anharmonic mostly came out at 0.4 to 0.9 times their measured conductivities, but CuI at 4 times. The force constants were fitted to the forces in 128 randomly displaced supercells, with Born charges found by perturbation theory with r²SCAN.", "By direction, the solution came to 0.31 W/(m K) along a, 0.27 along b and 0.29 along c.", "The heat capacity is 1.03 MJ/(m³ K). In displacements as large as classical thermal motion's, the cubic forces are 39% of the harmonic ones. The strongest bonds set that figure, which says little of a loosely held atom. Over all the modes, most of which carry little heat, the phonons' widths are on average 11.3% of their frequencies, and would be 7.3% without four-phonon scattering. Four-phonon collisions make 22% of the scattering of those that carry the heat.", "Half of the heat is carried by phonons below 21 cm⁻¹, and nine tenths below 55, in a spectrum that reaches 271 and whose widest gap runs from 116 to 204. Half is carried by free paths of over 4.2 nm, in modes that hold 1.8% of the heat capacity. Half is carried by phonons that are faster than 1.0 km/s, and half by those that live longer than 3.8 ps. These medians follow whichever modes still carry the heat, so more scattering can raise them.", "By frequency, in steps of 10 cm⁻¹ from zero, the shares of the heat are 17, 31, 24, 11, 5, 4 and 3%, with 5% above 70. By branch, counted from the lowest at each wavevector, the first 6 carry 23, 19, 22, 9, 5 and 2%, and the other 24 together 19%.", "These are the 8 modes with the largest shares of the heat on this mesh of 945 wavevectors, each with its number of equivalent wavevectors, its frequency, speed and lifetime, and their joint share: branch 3 at q = (0, 0, 1/15), ×2, 10 cm⁻¹, 2.1 km/s, 36 ps, 3.7%; branch 2 at q = (0, 1/7, 1/15), ×4, 7 cm⁻¹, 1.0 km/s, 76 ps, 3.0%; branch 3 at q = (1/9, 0, 0), ×2, 10 cm⁻¹, 2.2 km/s, 21 ps, 2.1%; branch 1 at q = (1/9, 0, 1/15), ×4, 8 cm⁻¹, 1.2 km/s, 41 ps, 2.1%; branch 3 at q = (0, 1/7, 0), ×2, 9 cm⁻¹, 2.0 km/s, 25 ps, 2.1%; branch 3 at q = (1/9, 1/7, 0), ×4, 14 cm⁻¹, 2.0 km/s, 13 ps, 2.0%; branch 3 at q = (1/9, 1/7, 1/15), ×8, 18 cm⁻¹, 2.1 km/s, 4.9 ps, 1.4%; branch 1 at q = (1/9, 1/7, 1/15), ×8, 8 cm⁻¹, 1.1 km/s, 16 ps, 1.3%. The modes nearest Γ also stand for the longer waves that the mesh misses, so their shares, and those of the lowest frequencies, depend on the mesh. The four-phonon rates are sampled at random, so the lifetime and share of a mode that is scattered mostly that way can be far off.", "It would be 20% higher without four-phonon scattering, the same with one isotope of each element, and the same by relaxation times, which treat every collision as resisting the flow. Tunnelling between modes gives 35% of it, or 0.10 W/(m K), which is left out of the shares of the heat above. Our own correction for the longest sound waves, which phono3py's mesh samples poorly, gives 7% of the conductivity. In grains of 100 nm, whose walls scatter every phonon, it is 0.27 W/(m K), or 93% as much. That includes 0.10 W/(m K) of tunnelling, which was calculated again with the walls' scattering added to the modes' widths. Of the heat in those grains, tunnelling aside, half is carried below 23 cm⁻¹ and nine tenths below 58, and the lowest three branches carry 60%. With tunnelling, the conductivity within such a grain is 0.29 W/(m K) along a, 0.26 along b and 0.26 along c. Tunnelling isn't calculated again for the mean values without four-phonon scattering and with one isotope of each element, but is held at 0.10 W/(m K).", "By the fitted force constants, the lowest optical mode at Γ is 27 cm⁻¹, moving the atoms mostly along a, with 53% of its kinetic energy on Hg, 31% on Se and 17% on Cs; and the lowest mode of the waves that double the cell, at q = (0, 1/2, 0), is 16 cm⁻¹, moving the atoms mostly along a, with 39% of its kinetic energy on Hg, 33% on Cs and 28% on Se. Under 40 cm⁻¹ the fit can be off by tens of cm⁻¹, and can hide a weak instability. A mode can be low because its atoms are heavy, so these shares needn't show which atom is held most loosely.", "At 600 K its phonons are strongly damped. Heat then also shifts their frequencies, which is left out, and can change the value by a third or more.", "A separate calculation of its harmonic spectrum, by frozen waves, found no imaginary mode at its own wavevectors."]}, "run_times": {"this_property": ["Drawing of randomly displaced supercells: 1 s on 4 vCPUs (Intel Xeon).", "r²SCAN+rVV10 single point, 132 runs: from 8 s (30 atoms, 2×2×2 k-mesh) to 33 s (50 atoms, 8 k-points) on 16 vCPUs (AMD EPYC), summing to 34 min.", "r²SCAN DFPT permittivity and Born charges with their ground state (10 atoms, 40 k-points, further k-points of its own for the field's response): 29 s on 16 vCPUs (Intel Xeon).", "phono3py and FourPhonon, phonon Boltzmann transport with three-phonon scattering and randomly sampled four-phonon processes, after a fit of force constants to given forces (10 atoms, 945 three-phonon q-points): 3.6 min on 16 vCPUs (AMD EPYC).", "Together these used 10 vCPU-hours."]}}